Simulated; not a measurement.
{"material": "Bi(0001) on Ta₂O₅(110) (B-type pentoxide structure)", "family": "metal films on oxides and halides", "design": {"metal": "Bi(0001)", "substrate": "Ta2O5(110)"}, "interface": "Bi(0001) on Ta₂O₅(110) (B-type pentoxide structure)", "metal_structure": "α-arsenic", "model": "A clean film on a clean face, at 0 K. It is strained to a common cell with at least six of its atoms to a layer, and never to a smaller one or a multiple of that, even where the two lattices match, so it usually meets the face at many different sites. The work of adhesion is the work to part them, or twice the metal's surface energy if that is less. The contact angle follows from it by the Young–Dupré equation.", "method": "r²SCAN+rVV10 with PAW at 450 eV, in the DFT code. The learned potential PET-MAD searched for the face's reconstruction and the film's placing, and DFT relaxed the lowest that it found, with the ceramic's lower half held and the film's outer layers rigid. There is no dipole correction. Each material's crystal and surface energy, and an insulator's band edges, were calculated once beforehand, and aren't among this design's timed runs.", "check_against_measurements": {"summary": "The work of adhesion was compared with published wetting, mostly read at second hand (Harding 1970, Ogino 1973, Li 1992, Gladkikh 2015, and others). Nearly all is of liquid drops, whose works were divided by 0.78, the median ratio of the liquids' measured tensions to the calculated surface energies. On 46 pairs, changes were 0.73 J/m² off, against 0.84 for predicting none, but changes of substrate alone were no better than predicting none, and Fe, Co and Ni on silica came out about 1 J/m² too low. So the least change is supported only for a change of metal. A single contact angle, fitted to all pairs, does better, at 0.60. Pairs that reacted in the laboratory were left out, though some are allowed here, such as Ti on MgO. The angle was not scored, and the height and the barrier are unchecked. Three pairs that were found later, on Y₂O₃ and BaTiO₃, were missed by 0.4 to 0.6 J/m², and leave those figures nearly as they are. Only 16 of the listed crystals were compared, so the rest are unchecked, as are films of Sb, Bi and compounds.", "properties": {"work of adhesion": {"bar": "missed, with an error in a change of 0.73 J/m² where at most 0.45 was allowed, and 73% of signs right where 80% were needed", "least_change_taken_as_resolved": "0.8 J/m²"}}, "failed": {"a work of adhesion's change between two substrates": "an error in a change of 0.68 J/m², against a bar of 0.45 and 0.60 for predicting no change"}}, "warnings": ["There is no Hubbard U, and no spin unless the metal is a magnet, so electrons that pass to the oxide's cations are poorly described.", "There is no spin–orbit coupling, which weakens the bonds of metallic bismuth, and lowers the conduction edge of a compound of lead or bismuth."], "work_of_adhesion_J_per_m2": 0.42, "work_to_part_J_per_m2": 0.42, "work_to_part_before_sides_relax_J_per_m2": 0.54, "work_to_part_by_PET_MAD_J_per_m2": 0.2, "given_back_as_sides_relax_J_per_m2": {"film": 0.04, "ceramic": 0.08}, "contact_angle_degrees": 70, "metal_surface_energy_J_per_m2": 0.31, "ceramic_surface_energy_mean_of_both_faces_J_per_m2": 1.43, "first_layer_above_highest_ceramic_atom_angstrom": 2.31, "first_layer_to_nearest_ceramic_atom": {"Bi–O": {"least_angstrom": 2.92, "mean_angstrom": 3.07, "film_atoms": 6, "film_atoms_near_the_least": 5, "near_means_within_angstrom": 0.35}, "Bi–Ta": {"least_angstrom": 3.15, "mean_angstrom": 3.6, "film_atoms": 6, "film_atoms_near_the_least": 3, "near_means_within_angstrom": 0.35}}, "in_the_top_angstrom_of_a_cell_of_the_bare_face": "2 O and 1 Ta", "area_angstrom2": 110.0, "film_principal_strains": [0.0586, -0.0214], "angle_as_laid_between_film_shortest_in_plane_bond_and_face_shortest_repeat_degrees": 27.8, "k_mesh": [3, 2, 1], "electron_barrier_with_HSE06_edges_eV": 2.1, "ceramic_HSE06_gap_on_its_mesh_eV": 4.79, "barrier_range_over_the_middle_atoms_eV": 0.79, "barrier_definition": "The bulk's HSE06 conduction edge, lined up on the electrostatic potential at the slab's middle atoms, less the slab's r²SCAN+rVV10 Fermi level. The range is the span of those atoms' line-ups. That span is between single sites of a thin, relaxed slab, and isn't the mean's error. In 173 test designs the innermost atoms alone moved the mean by at most about 0.25 eV.", "bulk_HSE06_and_r2SCAN_edges_seconds_on_16_CPUs": 100, "crystals": ["Ta₂O₅ is indexed in C2/c, with a = 12.782 Å, b = 4.846 Å, c = 5.512 Å, β = 104.2°, as DFT relaxed it. It started from the Crystallography Open Database's entry 1528678, of Nb2O5, which PET-MAD relaxed first.", "Bi is indexed in R-3m, with a = 4.521 Å, c = 12.034 Å, as DFT relaxed it. It started from the Crystallography Open Database's entry 9009658, which PET-MAD relaxed first."], "structure_relaxed_by_PET_MAD": {"cell_angstrom": [[3.944, 6.652, 0.0], [-12.593, 6.652, 0.0], [0.0, 0.0, 31.654]], "elements": ["O", "O", "O", "Ta", "Ta", "Ta", "O", "O", "O", "O", "O", "O", "O", "O", "O", "Ta", "Ta", "Ta", "O", "O", "O", "O", "O", "O", "Ta", "Ta", "Ta", "O", "O", "O", "O", "O", "O", "O", "O", "O", "Ta", "Ta", "Ta", "O", "O", "O", "O", "O", "O", "Ta", "Ta", "Ta", "O", "O", "O", "O", "O", "O", "O", "O", "O", "Ta", "Ta", "Ta", "O", "O", "O", "O", "O", "O", "Ta", "Ta", "Ta", "O", "O", "O", "O", "O", "O", "O", "O", "O", "Ta", "Ta", "Ta", "O", "O", "O", "Bi", "Bi", "Bi", "Bi", "Bi", "Bi", "Bi", "Bi", "Bi", "Bi", "Bi", "Bi", "Bi", "Bi", "Bi", "Bi", "Bi", "Bi", "Bi", "Bi", "Bi", "Bi", "Bi", "Bi", "Bi", "Bi", "Bi", "Bi", "Bi", "Bi", "Bi", "Bi", "Bi", "Bi", "Bi", "Bi"], "positions_angstrom": [[-7.355, 11.279, 5.5], [-0.274, 4.627, 5.5], [-5.786, 4.627, 5.5], [-6.867, 9.485, 6.097], [0.214, 2.833, 6.097], [-5.298, 2.833, 6.097], [-6.804, 7.646, 5.628], [0.276, 0.993, 5.628], [-1.292, 7.646, 5.628], [-4.356, 7.229, 6.55], [-9.869, 7.229, 6.55], [1.156, 7.229, 6.55], [-5.182, 9.727, 6.663], [-10.694, 9.727, 6.663], [-3.614, 3.075, 6.663], [-11.517, 6.116, 6.748], [-0.492, 6.116, 6.748], [-6.004, 6.116, 6.748], [-2.522, 9.365, 7.479], [-8.035, 9.365, 7.479], [-0.954, 2.713, 7.479], [-7.52, 5.5, 7.644], [-9.088, 12.152, 7.644], [-2.007, 5.5, 7.644], [-4.186, 8.483, 7.968], [-9.698, 8.483, 7.968], [-2.618, 1.831, 7.968], [-6.384, 11.856, 8.106], [0.696, 5.204, 8.106], [-4.816, 5.204, 8.106], [-5.988, 7.617, 8.439], [-11.501, 7.617, 8.439], [-0.476, 7.617, 8.439], [-3.198, 7.279, 9.082], [-8.711, 7.279, 9.082], [2.314, 7.279, 9.082], [-8.822, 5.169, 9.203], [2.202, 5.169, 9.203], [-3.31, 5.169, 9.203], [-4.515, 9.947, 9.241], [-10.027, 9.947, 9.241], [-2.947, 3.295, 9.241], [-7.23, 9.614, 10.24], [-0.107, 2.975, 10.248], [-1.734, 9.62, 10.211], [-6.926, 7.78, 10.225], [0.155, 1.139, 10.221], [-1.415, 7.79, 10.215], [-7.03, 5.62, 10.251], [-8.597, 12.274, 10.265], [-1.497, 5.615, 10.252], [-9.748, 5.304, 10.95], [1.283, 5.336, 10.95], [-4.233, 5.288, 10.946], [-5.377, 7.721, 11.256], [-10.892, 7.732, 11.268], [0.133, 7.769, 11.258], [-7.609, 11.135, 11.434], [-0.505, 4.498, 11.44], [-6.072, 4.464, 11.43], [-2.65, 7.414, 11.73], [-8.173, 7.419, 11.755], [-1.092, 0.81, 11.751], [-3.737, 10.248, 12.076], [-9.229, 10.248, 12.08], [-2.135, 3.564, 11.989], [-4.211, 6.796, 12.567], [-9.744, 6.832, 12.592], [1.289, 6.86, 12.59], [-6.572, 9.877, 12.799], [0.557, 3.296, 12.853], [-5.009, 3.22, 12.745], [-7.441, 12.377, 12.849], [-0.371, 5.764, 12.838], [-5.862, 5.709, 12.842], [-8.939, 5.348, 13.8], [2.099, 5.437, 13.727], [-3.37, 5.336, 13.754], [-4.934, 10.109, 13.458], [-10.376, 10.173, 13.488], [-3.346, 3.472, 13.342], [-4.381, 8.226, 13.836], [-9.954, 8.254, 13.892], [-2.887, 1.647, 13.909], [-9.616, 15.536, 16.369], [-5.618, 17.671, 16.483], [-13.786, 17.708, 16.318], [-9.801, 19.977, 16.197], [-18.13, 20.002, 16.458], [-13.93, 22.412, 16.507], [-11.088, 17.766, 17.865], [-7.156, 19.975, 17.82], [-15.283, 19.965, 17.808], [-11.152, 22.148, 17.919], [-7.0, 15.505, 18.066], [-15.475, 24.458, 18.109], [-8.679, 17.657, 20.53], [-8.552, 13.222, 20.53], [-12.876, 19.875, 20.53], [-12.75, 15.44, 20.53], [-17.074, 22.092, 20.53], [-16.947, 17.657, 20.53], [-9.993, 15.44, 22.143], [-5.923, 17.657, 22.143], [-14.191, 17.657, 22.143], [-10.12, 19.875, 22.143], [-18.389, 19.875, 22.143], [-14.318, 22.092, 22.143], [-11.435, 17.657, 24.542], [-7.364, 19.875, 24.542], [-15.633, 19.875, 24.542], [-11.562, 22.092, 24.542], [-7.237, 15.44, 24.542], [-15.76, 24.31, 24.542], [-8.679, 17.657, 26.154], [-8.552, 13.222, 26.154], [-12.876, 19.875, 26.154], [-12.75, 15.44, 26.154], [-17.074, 22.092, 26.154], [-16.947, 17.657, 26.154]]}, "structure_relaxed_by_DFT": {"cell_angstrom": [[3.944, 6.652, 0.0], [-12.593, 6.652, 0.0], [0.0, 0.0, 31.654]], "elements": ["O", "O", "O", "Ta", "Ta", "Ta", "O", "O", "O", "O", "O", "O", "O", "O", "O", "Ta", "Ta", "Ta", "O", "O", "O", "O", "O", "O", "Ta", "Ta", "Ta", "O", "O", "O", "O", "O", "O", "O", "O", "O", "Ta", "Ta", "Ta", "O", "O", "O", "O", "O", "O", "Ta", "Ta", "Ta", "O", "O", "O", "O", "O", "O", "O", "O", "O", "Ta", "Ta", "Ta", "O", "O", "O", "O", "O", "O", "Ta", "Ta", "Ta", "O", "O", "O", "O", "O", "O", "O", "O", "O", "Ta", "Ta", "Ta", "O", "O", "O", "Bi", "Bi", "Bi", "Bi", "Bi", "Bi", "Bi", "Bi", "Bi", "Bi", "Bi", "Bi", "Bi", "Bi", "Bi", "Bi", "Bi", "Bi", "Bi", "Bi", "Bi", "Bi", "Bi", "Bi", "Bi", "Bi", "Bi", "Bi", "Bi", "Bi", "Bi", "Bi", "Bi", "Bi", "Bi", "Bi"], "positions_angstrom": [[-7.355, 11.279, 5.5], [-0.274, 4.627, 5.5], [-5.786, 4.627, 5.5], [-6.867, 9.485, 6.097], [0.214, 2.833, 6.097], [-5.298, 2.833, 6.097], [-6.804, 7.646, 5.628], [0.276, 0.993, 5.628], [-1.292, 7.646, 5.628], [-4.356, 7.229, 6.55], [-9.869, 7.229, 6.55], [1.156, 7.229, 6.55], [-5.182, 9.727, 6.663], [-10.694, 9.727, 6.663], [-3.614, 3.075, 6.663], [-11.517, 6.116, 6.748], [-0.492, 6.116, 6.748], [-6.004, 6.116, 6.748], [-2.522, 9.365, 7.479], [-8.035, 9.365, 7.479], [-0.954, 2.713, 7.479], [-7.52, 5.5, 7.644], [-9.088, 12.152, 7.644], [-2.007, 5.5, 7.644], [-4.186, 8.483, 7.968], [-9.698, 8.483, 7.968], [-2.618, 1.831, 7.968], [-6.384, 11.856, 8.106], [0.696, 5.204, 8.106], [-4.816, 5.204, 8.106], [-5.988, 7.617, 8.439], [-11.501, 7.617, 8.439], [-0.476, 7.617, 8.439], [-3.198, 7.279, 9.082], [-8.711, 7.279, 9.082], [2.314, 7.279, 9.082], [-8.822, 5.169, 9.203], [2.202, 5.169, 9.203], [-3.31, 5.169, 9.203], [-4.515, 9.947, 9.241], [-10.027, 9.947, 9.241], [-2.947, 3.295, 9.241], [-7.22, 9.626, 10.214], [-0.114, 2.984, 10.227], [-1.727, 9.627, 10.198], [-6.939, 7.786, 10.219], [0.136, 1.143, 10.216], [-1.432, 7.791, 10.212], [-7.029, 5.62, 10.242], [-8.598, 12.277, 10.25], [-1.501, 5.611, 10.244], [-9.747, 5.313, 10.938], [1.277, 5.336, 10.938], [-4.233, 5.303, 10.931], [-5.391, 7.717, 11.245], [-10.907, 7.731, 11.252], [0.121, 7.752, 11.242], [-7.614, 11.133, 11.424], [-0.514, 4.491, 11.438], [-6.069, 4.468, 11.425], [-2.655, 7.427, 11.717], [-8.183, 7.435, 11.732], [-1.105, 0.824, 11.732], [-3.706, 10.253, 12.092], [-9.22, 10.249, 12.054], [-2.134, 3.58, 12.018], [-4.215, 6.807, 12.567], [-9.748, 6.838, 12.577], [1.281, 6.862, 12.581], [-6.571, 9.896, 12.792], [0.526, 3.301, 12.852], [-4.975, 3.247, 12.738], [-7.451, 12.383, 12.84], [-0.383, 5.765, 12.843], [-5.865, 5.714, 12.847], [-8.952, 5.371, 13.779], [2.091, 5.442, 13.693], [-3.375, 5.373, 13.757], [-4.939, 10.126, 13.463], [-10.39, 10.177, 13.458], [-3.336, 3.493, 13.387], [-4.396, 8.23, 13.815], [-9.96, 8.262, 13.865], [-2.914, 1.634, 13.903], [-9.614, 15.477, 16.104], [-5.664, 17.624, 16.399], [-13.936, 17.671, 16.119], [-9.889, 19.964, 15.915], [-18.185, 19.988, 16.332], [-13.979, 22.406, 16.438], [-11.145, 17.725, 17.621], [-7.248, 19.971, 17.623], [-15.338, 19.937, 17.718], [-11.18, 22.078, 17.8], [-7.093, 15.477, 17.981], [-15.54, 24.455, 18.03], [-8.66, 17.691, 20.245], [-8.533, 13.256, 20.245], [-12.858, 19.908, 20.245], [-12.731, 15.473, 20.245], [-17.055, 22.126, 20.245], [-16.928, 17.691, 20.245], [-9.974, 15.473, 21.858], [-5.904, 17.691, 21.858], [-14.172, 17.691, 21.858], [-10.102, 19.908, 21.858], [-18.37, 19.908, 21.858], [-14.299, 22.126, 21.858], [-11.416, 17.691, 24.256], [-7.345, 19.908, 24.256], [-15.614, 19.908, 24.256], [-11.543, 22.126, 24.256], [-7.218, 15.473, 24.256], [-15.741, 24.343, 24.256], [-8.66, 17.691, 25.869], [-8.533, 13.256, 25.869], [-12.858, 19.908, 25.869], [-12.731, 15.473, 25.869], [-17.055, 22.126, 25.869], [-16.928, 17.691, 25.869]]}, "run_times": ["search of a film's placings with PET-MAD (120 atoms): 123 s on 16 vCPUs (AMD EPYC).", "r²SCAN+rVV10 relaxation of a slab, 5 runs (36 to 120 atoms): 48 to 364 s each on 16 vCPUs (AMD EPYC, Intel Xeon).", "r²SCAN+rVV10 levels of a slab (120 atoms): 71 s on 16 vCPUs (AMD EPYC)."]}